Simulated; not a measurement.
{"formula": "W3MoSe4S4", "space_group": "P-6m2", "property": "effective masses", "method": {"name": "r²SCAN+rVV10 without spin–orbit coupling or phonons, as the bare bands' conductivity masses, averaged over each edge's carriers at 300 K", "program": "The DFT code and BoltzTraP2 26.3.1", "known_error": "In our tests against HSE06 with spin–orbit coupling, r²SCAN's mean masses were 8% off for the electrons of 12 semiconductors and 13% off for the holes of nine, which were mostly too light."}, "notes": ["A carrier's mass is the harmonic mean over directions.", "The distance to the next band is the least at one k-point, among the states within 0.1 eV of the edge.", "Spin–orbit coupling on its heavy atoms can change the masses markedly.", "Values are capped at 50 mₑ. A heavier mass is only rough, and the interpolation's noise can make it far too light.", "The remaining notes are on the crystal's structure and ground state.", "With spin–orbit coupling a gap in r²SCAN+rVV10 is usually too narrow, so it needn't be nearer the real one than the gap without."], "caution": "Some of these results are doubtful; see the notes after them.", "values": {"electron_mass_mₑ": 0.64, "electron_masses_by_direction_mₑ": {"in the ab plane": 0.43, "along c": "over 50"}, "electron_density_of_states_mass_mₑ": 1.2, "effective_density_of_conduction_states_at_300_K_per_cm3": 3.5e+19, "conduction_bottom_at": "K", "distance_to_the_next_conduction_band_eV": 0.31, "hole_mass_mₑ": 0.91, "hole_masses_by_direction_mₑ": {"in the ab plane": 0.7, "along c": 2.3}, "hole_density_of_states_mass_mₑ": 0.83, "effective_density_of_valence_states_at_300_K_per_cm3": 1.9e+19, "valence_top_at": "Γ", "distance_to_the_next_valence_band_eV": 0.07}, "structure": {"cell": {"a": 3.234, "c": 25.606}, "sites": [["W", "1a", 0, 0, 0], ["W", "2h", "1/3", "2/3", 0.2504], ["Mo", "1b", 0, 0, 0.5], ["Se", "2g", 0, 0, 0.1844], ["Se", "2g", 0, 0, 0.3164], ["S", "2h", "1/3", "2/3", 0.0602], ["S", "2h", "1/3", "2/3", 0.44]], "relaxed_in": "r²SCAN+rVV10", "starting_structure": "a calculated one from the Alexandria database"}, "ground_state": {"method": "r²SCAN+rVV10", "program": "dft", "energy_above_hull_meV_per_atom": 29, "magnetic_order": "none"}, "notes_on_the_results": {"notes": ["Electrons, whose edge lies at K: 0.43 mₑ in the ab plane and over 100000 along c, with a harmonic mean of 0.64. Their density-of-states mass, with all bands and valleys, is 1.24 mₑ. At the edge's own wavevector, the next band lies 0.31 eV higher. Among the states within 0.1 eV of the edge, that vertical distance is no smaller.", "HSE06 puts the conduction bottom at H, so the electrons' masses may differ from these.", "With spin–orbit coupling the valence top is at K, so the holes' masses may differ from these.", "The remaining notes are on the crystal's structure and ground state.", "The crystal's relaxation moved far from the starting structure.", "The crystal's relaxation began in space group P3m1 with 12 atoms in the primitive cell, and ended within 0.03 Å of the higher symmetry of space group P-6m2.", "Another structure of this formula, one from the Materials Project in space group P3m1, lies 15 meV per atom below the crystal.", "At its size, the gap in r²SCAN+rVV10 is typically 20 to 40% too narrow, by our tests, and can be under half the real one."]}, "run_times": {"this_property": ["r²SCAN+rVV10 single point with band energies, 5 runs (12 atoms, 200 k-points): from 13 s (bands at 42 k-points) to 59 s (bands at 320 k-points) on 16 vCPUs (Intel Xeon), summing to 2.4 min.", "r²SCAN+rVV10 single point with band energies (12 atoms, 200 k-points, bands at 8 k-points): 32 s on 4 vCPUs (Intel Xeon).", "BoltzTraP2, band interpolation and Boltzmann transport (12 atoms, 5 bands, 163 irreducible k-points): 18 s on 4 vCPUs (AMD EPYC).", "Together these used 42 vCPU-minutes."]}}